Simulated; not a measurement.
{"formula": "Sr5Sn2P6", "space_group": "Pbam", "property": "Bader charges", "method": {"name": "r²SCAN+rVV10, with Bader's analysis of the density", "program": "our DFT code", "known_error": "In our tests on over 100 crystals, our DFT code's and VASP's mean charges of an element differed by 0.01 e in the median, and by about 0.3 e at most, in perchlorates, where our DFT code's match a calculation with all the electrons."}, "notes": ["Sites are numbered by element in the order of the structure's list, and are given only where an element's atoms differ by 0.05 e or more.", "A Bader charge is not an oxidation state: in a salt it's usually smaller, and in an alloy it also counts how the atoms share the space.", "Our own script averages the atoms' charges, and gives any maximum of the density on a bond between two like atoms of a non-metal or metalloid to those atoms.", "The values leave out spin–orbit coupling.", "The remaining notes are on the crystal's structure and ground state.", "A crystal with this formula and space group has been made, but this one began from another, predicted structure, and needn't have the same arrangement of atoms."], "caution": "The crystal's structure or ground state is in some doubt; see the notes after the results.", "values": {"mean_charges_e": {"Sr": 1.44, "Sn": 0.8, "P": -1.46}, "charges_of_unlike_sites_e": {"P1": -1.27, "P2": -1.5, "P3": -1.62}, "mean_basin_volumes_Å3": {"Sr": 19.4, "Sn": 22.2, "P": 34.3}}, "structure": {"cell": {"a": 11.664, "b": 14.408, "c": 4.137}, "sites": [["Sr", "2a", 0, 0, 0], ["Sr", "4g", 0.0741, 0.2476, 0], ["Sr", "4g", 0.1595, 0.5064, 0], ["Sn", "4h", 0.1755, 0.7183, 0.5], ["P", "4g", 0.1793, 0.8285, 0], ["P", "4h", 0.0064, 0.613, 0.5], ["P", "4h", 0.1602, 0.0997, 0.5]], "relaxed_in": "r²SCAN+rVV10", "starting_structure": "a calculated one from the Alexandria database"}, "ground_state": {"method": "r²SCAN+rVV10", "program": "our DFT code", "energy_above_hull_meV_per_atom": 13, "magnetic_order": "none"}, "notes_on_the_results": {"notes": ["The remaining notes are on the crystal's structure and ground state.", "The crystal lies 13 meV per atom above another structure of this formula, one from the Materials Project in space group Pbam too but with its atoms arranged differently.", "In r²SCAN+rVV10, a gap as narrow as this crystal's is often half the real one, or less."]}, "run_times": {"this_property": ["Our DFT code, r²SCAN+rVV10 single point with Bader charges (26 atoms, 56 k-points): 26 s on 16 vCPUs (AMD EPYC)."]}}